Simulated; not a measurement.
{"formula": "BaScO2F", "space_group": "P4/mmm", "property": "infrared spectrum", "method": {"name": "r²SCAN, from the harmonic vibrations at Γ and the Born charges", "program": "dft", "known_error": "In our tests of r²SCAN on 200 measured infrared and Raman lines of 41 crystals, half of the frequencies were within 1.6% and nine in ten within 7%, soft ones worst, but no intensity was compared with a measurement."}, "notes": ["By symmetry, the optical modes are 3A2u + 4Eu, seen in infrared spectra alone; and B2u, seen in neither.", "Only a few kinds of bond are examined in naming a mode's motion, so it may also stretch others.", "The lines are at their harmonic, transverse frequencies. Stability away from Γ wasn't calculated. Intensities are areas, averaged over directions and for a mole of the formula as it's written. A relative one has the largest as 100, and is null where symmetry forbids the line. Brackets give the direction of the field that is absorbed. Only the main shares of the kinetic energy are given.", "The remaining notes are on the crystal's structure and ground state.", "The gap in r²SCAN is typically 20 to 30% too narrow, by our tests."], "values": {"infrared_active_lines": 7, "strongest_line_cm-1": 249, "its_intensity_km_per_mol": 1944, "total_intensity_km_per_mol": 4566, "highest_polar_longitudinal_frequency_cm-1": 655, "lines": [{"frequency_cm-1": 47, "symmetry": "A2u (∥ c)", "relative_intensity": 18, "raman_active": false, "kinetic_energy": "O 41%, Ba 38%"}, {"frequency_cm-1": 111, "symmetry": "B2u", "relative_intensity": null, "raman_active": false, "kinetic_energy": "O 100%"}, {"frequency_cm-1": 129, "symmetry": "Eu (⊥ c)", "relative_intensity": 30, "raman_active": false, "kinetic_energy": "Ba 39%, O 27%, F 23%"}, {"frequency_cm-1": 196, "symmetry": "Eu (⊥ c)", "relative_intensity": 4, "raman_active": false, "kinetic_energy": "F 65%, O 17%, Sc 17%"}, {"frequency_cm-1": 249, "symmetry": "Eu (⊥ c)", "relative_intensity": 100, "raman_active": false, "kinetic_energy": "Sc 50%, O 48%", "motion": "stretches Sc–O"}, {"frequency_cm-1": 287, "symmetry": "A2u (∥ c)", "relative_intensity": 19, "raman_active": false, "kinetic_energy": "Sc 50%, O 42%"}, {"frequency_cm-1": 458, "symmetry": "Eu (⊥ c)", "relative_intensity": 52, "raman_active": false, "kinetic_energy": "O 95%", "motion": "stretches Sc–O"}, {"frequency_cm-1": 500, "symmetry": "A2u (∥ c)", "relative_intensity": 12, "raman_active": false, "kinetic_energy": "F 78%, Sc 19%", "motion": "stretches Sc–F"}]}, "structure": {"cell": {"a": 4.164, "c": 4.161}, "sites": [["Ba", "1a", 0, 0, 0], ["Sc", "1d", 0.5, 0.5, 0.5], ["O", "2e", 0, 0.5, 0.5], ["F", "1c", 0.5, 0.5, 0]], "relaxed_in": "r²SCAN", "starting_structure": "a calculated one from the Alexandria database"}, "ground_state": {"method": "r²SCAN", "program": "dft", "energy_above_hull_meV_per_atom": 75, "magnetic_order": "none"}, "notes_on_the_results": {"notes": ["The Born charges, as means over directions and each element's atoms, are 2.71 for Ba, 4.12 for Sc, −2.67 for O and −1.49 for F. A line's dipole needn't follow from the mean Born charges, since their principal values run from 2.94 to 4.72 for Sc, from −3.90 to −1.99 for O and from −2.09 to −1.19 for F."]}, "run_times": {"this_property": ["r²SCAN DFPT Γ-point phonons, permittivity and Born charges with their ground state (5 atoms, 128 k-points, further k-points of its own for the field's response): 22 s on 4 vCPUs (AMD EPYC)."]}}